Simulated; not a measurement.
{"formula": "KDyVCl6", "space_group": "P-31c", "property": "orbital make-up of the electronic states", "method": {"name": "r²SCAN+U+rVV10 (U = 1 eV on V), with Löwdin's projections of the states", "program": "our DFT code", "known_error": "In our tests on eleven compounds of Cr to Ni, VASP's U, which acts on other orbitals than our DFT code's, gave the d states 1 to 9 points more of the valence edge, in one made the lowest empty state another band's, and moved the d states' centre up by up to 0.4 eV and the anion's p down by up to 0.6 in the five where those were compared, while another choice of orbitals often changes a share by 10 to 60% of itself."}, "notes": ["Our DFT code projects the states on free atoms' orbitals, made orthogonal by Löwdin's method, and our own script averages over energy, so counts and shares are approximate.", "A shell's centre is the mean energy of the middle 80% of its filled states, over all its element's atoms, and its marks are the means around their 10% and 90% points. Its count includes its share of the bonds, so a formally empty shell has one too.", "Energies are from the valence-band top, and states are counted down to −17 eV. A shell may have gaps between its marks, so its centre is a mean and needn't be a level. Weight in a distant band can pull a mark far out, and the centre too.", "The U lowers the filled states of the shell that it acts on and raises the empty ones, so these figures depend on its size.", "The shares of the highest filled and the lowest empty state are means over any states that are degenerate with them. Those within 0.3 eV can differ, since a flatter band nearby can outweigh that state.", "The rest of the states lies in shells that aren't named, such as most elements' outer s, or in no orbital, as between the atoms. Most metals' empty p shells aren't projected on, so their neighbours' counts and shares take in part of that weight.", "The d shell of Dy is wide enough to take in part of the neighbours' states, so its weight in the filled states can be too high.", "The remaining notes are on the crystal's structure and ground state.", "Dy is calculated as trivalent, with its 4f electrons held in the core, so their moment and levels are left out. Its PAW file is pslibrary's, regenerated with an added f projector that was set by agreement with VASP.", "In our tests on five chlorides and bromides, the gap in r²SCAN with a U was up to 1.5 eV too narrow.", "r²SCAN+U+rVV10 can choose the wrong magnetic order, or give one to a crystal that really has none."], "caution": "The crystal's structure or ground state is in some doubt; see the notes after the results.", "structure": {"cell": {"a": 6.629, "c": 13.4}, "sites": [["K", "2b", 0, 0, 0], ["Dy", "2c", "1/3", "2/3", 0.25], ["V", "2d", "2/3", "1/3", 0.25], ["Cl", "12i", 0.0151, 0.3734, 0.6406]], "relaxed_in": "r²SCAN+U+rVV10 (U = 1 eV on V)", "starting_structure": "a calculated one from the Alexandria database"}, "values": {"filled_shells": {"K 3p": {"electrons_per_atom": 6.0, "centre_eV": -13.11, "lower_mark_eV": -13.1, "upper_mark_eV": -13.1}, "Dy 5d": {"electrons_per_atom": 1.6, "centre_eV": null, "lower_mark_eV": null, "upper_mark_eV": -3.1}, "V 3d": {"electrons_per_atom": 3.6, "centre_eV": -0.82, "lower_mark_eV": -4.1, "upper_mark_eV": 0.0}, "Cl 3p": {"electrons_per_atom": 5.5, "centre_eV": -3.48, "lower_mark_eV": -4.6, "upper_mark_eV": -2.6}}, "shares_within_0.3_eV_of_the_valence_band_top_percent": {"V 3d": 87, "Cl 3p": 11, "Dy 5d": 1, "the rest": 1}, "shares_within_0.3_eV_of_the_conduction_band_bottom_percent": {"Dy 5d": 42, "V 3d": 41, "Cl 3p": 9, "the rest": 7}, "shares_of_the_highest_filled_state_percent": {"V 3d": 86, "Cl 3p": 13, "the rest": 1}, "shares_of_the_lowest_empty_state_percent": {"V 3d": 60, "Dy 5d": 25, "Cl 3p": 9, "the rest": 6}, "other_spins_edge_below_the_valence_band_top_eV": 2.42, "other_spins_edge_above_the_conduction_band_bottom_eV": 0.04, "top_and_bottom_have_opposite_spins": false}, "ground_state": {"method": "r²SCAN+U+rVV10", "program": "our DFT code", "energy_above_hull_meV_per_atom": 29, "magnetic_order_without_4f_moments": "ferromagnetic", "kind_of_order_is_decided_in_this_method": false}, "notes_on_the_results": {"notes": ["Part of Dy 5d lies far down, among the s bands, which pull its lower mark down to −15.7 eV, and can pull its centre too, which comes out at −5.66 eV, so neither is given as a value.", "The highest energy at which K 3p holds most of the states is −13.05 eV, and the next band begins 7.90 eV above that.", "The remaining notes are on the crystal's structure and ground state.", "The magnetic order is undecided, since the lowest states are too close to rank with confidence."]}, "run_times": {"this_property": ["Our DFT code, r²SCAN+U+rVV10 single point with density of states (18 atoms, 75 k-points, 500-point k-mesh for the density of states, spin-polarised): 38 s on 16 vCPUs (AMD EPYC)."]}}